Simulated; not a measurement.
{"formula": "K2Zn(CN)4", "space_group": "Fd-3m", "property": "relaxed structure and ground state", "method": {"name": "PBEsol", "program": "dft", "in_general": "The crystal is relaxed with density functional theory in a plane-wave PAW code, using PBEsol, a GGA functional, with spin. DFT starts from a learned potential's guess (PET-MAD or PET-OMat) where that lies near the starting structure, and from the starting structure too where the guess goes far. A few collinear magnetic orders are tried wherever a moment survives, and the relaxation keeps the starting symmetry unless such an order lowers it. All this is at 0 K, for perfectly ordered crystals, without zero-point energy, spin–orbit coupling, a Hubbard U or long-range dispersion forces."}, "structure": {"origin_choice": 2, "cell": {"a": 12.466}, "sites": [["K", "16c", 0, 0, 0], ["Zn", "8b", 0.375, 0.375, 0.375], ["C", "32e", 0.2833, 0.2833, 0.2833], ["N", "32e", 0.2292, 0.2292, 0.2292]], "relaxed_in": "PBEsol", "starting_structure": "a calculated one from the Materials Project", "before_relaxation": {"space_group": "Fd-3m", "origin_choice": 2, "cell": {"a": 12.698}, "sites": [["K", "16c", 0, 0, 0], ["Zn", "8b", 0.375, 0.375, 0.375], ["C", "32e", 0.2835, 0.2835, 0.2835], ["N", "32e", 0.2301, 0.2301, 0.2301]]}}, "values": {"volume_Å3_per_atom": 22.01, "density_g_per_cm3": 1.7, "formation_energy_eV_per_atom": -0.079, "band_gap_eV": 6.01, "least_direct_gap_eV": 6.09, "magnetic_order": "none"}, "notes_on_the_results": {"notes": ["Relaxed K₂Zn(CN)₄: space group Fd-3m, 22 atoms in the primitive cell, 22.01 Å³ per atom, 1.70 g/cm³", "Neighbours: K has 6 N at 2.88 Å [KN₆ octahedron, angles 79 to 101°]. Zn has 4 C at 1.98 Å [ZnC₄ tetrahedron]. C has 1 N at 1.17 Å and 1 Zn at 1.98 Å (N–C–Zn 180°). N has 1 C at 1.17 Å and 3 K at 2.88 Å.", "Formation energy: −0.079 eV per atom, from bcc K (space group Im-3m), hcp Zn (space group P6_3/mmc), graphite (space group P6_3/mmc) and N₂ molecules.", "Magnetism: no moments survive from a start with parallel spins.", "Band gap (PBEsol): 6.01 eV, indirect, from X to Γ. The least direct gap is 6.09 eV, at X."]}, "run_times": {"this_calculation": ["The learned potential PET-MAD, first guess at the structure, which DFT may not use (22 atoms): 9 s on 4 vCPUs (AMD EPYC).", "PBEsol single point, 2 runs (22 atoms): 6 s (3×3×3 k-mesh, spin-polarised) and 17 s (5×5×5 k-mesh) on 4 vCPUs.", "PBEsol relaxation (22 atoms, 3×3×3 k-mesh, 6 steps): 19 s on 4 vCPUs (Intel Xeon).", "PBEsol single point with band energies, 3 runs (22 atoms, 3×3×3 k-mesh): from 7 s (bands at 18 k-points) to 25 s (bands at 22 k-points) on 4 vCPUs, summing to 49 s.", "Together these used 6.7 vCPU-minutes."]}}